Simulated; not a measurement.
{"formula": "NdRh3Si2", "space_group": "Imma", "property": "surface energy and work function", "of": {"face": "(1 1 0)", "terminations": ["Si, with Rh at 0.45 Å beneath it as cut", "Rh, with Nd at 0.19 Å beneath it as cut"]}, "method": {"name": "r²SCAN on a slab", "program": "our DFT code", "known_error": "In our r²SCAN tests, work functions were 0.2 eV too low on average and up to 0.7 (37 faces of 16 crystals), and five elements' mean surface energies within 21% of measurement; compounds' are untested."}, "notes": ["The surface stress is rough: in our test on one face of a metal, it went from 0.8 to 1.9 N/m with the mesh and the thickness.", "The slab's two sides differ, so its energy and stress are their means, and any pair of numbers is in the order of the terminations.", "The slab is bare and stoichiometric. A learned potential (PET-OMat) chose its cut and starting positions, from which r²SCAN relaxed it, with its middle held. A reconstruction may have been missed, and no other thickness was tried.", "The remaining notes are on the crystal's structure and ground state.", "Nd is calculated as trivalent, with its 4f electrons held in the core, so their moment and levels are left out. Its PAW file is pslibrary's, regenerated with an added f projector that was set by agreement with VASP."], "caution": "The crystal's structure or ground state is in some doubt; see the notes after the results.", "values": {"mean_surface_energy_J_per_m2": 2.07, "work_function_eV": [4.79, 3.34], "mean_tensile_surface_stress_averaged_over_directions_N_per_m": 1.5, "outer_atoms_move_out_from_slab_middle_A": [{"Si": -0.09}, {"Rh": -0.31}]}, "structure": {"cell": {"a": 7.145, "b": 9.707, "c": 5.584}, "sites": [["Nd", "4e", 0, 0.25, 0.712], ["Rh", "4c", 0.25, 0.25, 0.25], ["Rh", "8f", 0.2834, 0, 0], ["Si", "8h", 0, 0.0778, 0.1979]], "relaxed_in": "r²SCAN", "starting_structure": "a calculated one from the Materials Project", "slab": {"atoms": 24, "thickness_A": 11.5, "surface_cell": {"a": 5.58, "b": 6.64, "gamma": 65.1}}}, "ground_state": {"method": "r²SCAN", "program": "our DFT code", "energy_above_hull_meV_per_atom": 0, "magnetic_order_without_4f_moments": "none"}, "notes_on_the_results": {"notes": ["The cut breaks 17.8 Nd–Rh (3.11 to 3.55 Å), 17.8 Rh–Si (2.41 to 2.46 Å), 8.9 Nd–Si (3.19 to 3.32 Å), 8.9 Rh–Rh (2.81 to 3.10 Å) and 3.0 Nd–Nd (3.60 Å) bonds per nm², for the two new faces together.", "Another cut of this face gives 2.0 J/m².", "The remaining notes are on the crystal's structure and ground state.", "Learned potentials relaxed some other structures of this formula and put them higher, and DFT didn't calculate them, so one may still be lower."]}, "run_times": {"this_property": ["The learned potential PET-OMat, first guess at the structure, which DFT may not use (12 atoms): 13 s on 4 vCPUs (AMD EPYC).", "The learned potential PET-OMat, screening and relaxations of candidate slabs, 3 runs (at most 112 atoms): from 45 s (1 face) to 3.0 min (12 faces) on 16 vCPUs, summing to 4.9 min.", "Our DFT code, r²SCAN relaxation in a fixed cell, 5 runs (cell with vacuum): from 53 s (36 atoms, 42 k-points, 6 steps) to 95 s (72 atoms, 16 k-points, 5 steps) on 16 vCPUs, summing to 5.9 min.", "Our DFT code, r²SCAN single point, 10 runs: from 26 s (24 atoms, 540 k-points) to 2.6 min (72 atoms, 36 k-points, cell with vacuum) on 16 vCPUs, summing to 11 min.", "Together these used 5.9 vCPU-hours.", "These runs were for 5 cuts of its faces together."]}}